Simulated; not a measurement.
{"formula": "HfFe6Ge6", "space_group": "P6/mmm", "property": "magnetocrystalline anisotropy and orbital moments", "method": {"name": "r²SCAN with spin–orbit coupling, in the projected form, by second variation, summed by tetrahedra, without the spins' canting", "program": "dft", "known_error": "On 20 ferromagnetic metals in our tests, given their measured structures and orders, it had the measured easy direction for 16 and the anisotropy constant within a factor of two for 10, but another order can reverse its sign. r²SCAN has no unique form for spins that can tilt. On 60 random magnets with small cells, in the DFT code but with smearing, older PAW data and coarser k-meshes, the spin–orbit part in its multicollinear form, which we trust less, differed from the projected form's by a median of 21%, and had the other sign for 6."}, "notes": ["With so heavy an element, second variation can be a third off a self-consistent result.", "The anisotropy is for 0 K, and includes the dipolar energy. We haven't tested the orbital moments against measurements.", "An element's sites are numbered as they come in the structure.", "The remaining notes are on the crystal's structure and ground state.", "r²SCAN can give a metal moments that are too large, or that the real one lacks, and can choose the wrong order."], "values": {"anisotropy_constant_MJ_per_m3": -1.64, "anisotropy_energy_meV_per_magnetic_atom": -0.31, "easy_plane_at_right_angles_to": "c", "direction_is_clear_of_the_k_point_error": true, "orbital_moments_μB": {"spins along c": {"Fe": 0.062, "Ge3": -0.005}, "spins along a": {"Fe": 0.067, "Ge3": 0.002}}}, "structure": {"cell": {"a": 5.058, "c": 8.106}, "sites": [["Hf", "1a", 0, 0, 0], ["Fe", "6i", 0.5, 0, 0.2499], ["Ge", "2c", "1/3", "2/3", 0], ["Ge", "2d", "1/3", "2/3", 0.5], ["Ge", "2e", 0, 0, 0.3379]], "relaxed_in": "r²SCAN", "starting_structure": "a measured one from the Crystallography Open Database"}, "ground_state": {"method": "r²SCAN", "program": "dft", "energy_above_hull_meV_per_atom": 0, "magnetic_order": "antiferromagnetic"}, "notes_on_the_results": {"notes": ["In the calculated order, spins are parallel out to 2.53 Å, and opposed in all of the Fe–Fe pairs at 4.05 Å and in none at 4.38 Å. The real crystal's pattern can be another.", "Spin–orbit coupling is added to the collinear state by second variation. In r²SCAN the spin moments within atomic spheres are Fe ±2.53 μB.", "The spins lie in the plane at right angles to c. Along c they cost 0.306 meV per magnetic atom more, so K = −1.64 MJ/m³, to within about 0.12 from the k-points and how they are summed.", "In meV per magnetic atom, the energy along a less that along c is made of −0.146 from spin–orbit coupling in second variation with smearing, −0.043 from removing the smearing and −0.117 from the dipolar fields between the atoms (without a sample's shape). Half the change in each element's spin–orbit energy is Hf −0.116, Fe +0.046, Ge −0.071. That splits what two elements cause together equally between them, and would add up to the first part if second order were exact.", "Orbital moments are means over a site's atoms, projected on orthogonalised (Löwdin) atomic orbitals, in second variation, and positive where parallel to the atom's spin.", "The dipolar part is summed over the spin density of the run without spin–orbit coupling. It leaves out each atom's field on itself, taking an atom to be all the points that lie nearest to it. With touching spheres as the atoms, it would be −0.116 meV per magnetic atom, in place of −0.117.", "In its projected form, r²SCAN sees the spin density only along the direction that is being tested, so a tilt of the spins away from that direction has no exchange field. Symmetry lets the spins cant when they lie along some of these directions. The projected form leaves out the energy of that canting, which can exceed the whole anisotropy, and reverse its sign.", "The finest k-mesh has 8,640 points. The directions' energies are summed on it by tetrahedra, which have no smearing but converge more slowly with the k-mesh. The density, the spin and orbital moments and the elements' shares have a Gaussian smearing of 0.1 eV. The PAW data and the cutoff, of 561 eV, are the defaults of the DFT code."]}, "run_times": {"this_property": ["r²SCAN single point (13 atoms, 320 k-points, spin-polarised): 45 s on 4 vCPUs (Intel Xeon).", "NumPy and SciPy, dipolar sum over the spin density: 9 s on 4 vCPUs (Intel Xeon).", "r²SCAN single point with force-theorem magnetic anisotropy, continued from the converged state, 2 runs (13 atoms, 320 k-points, spin-polarised): 7.6 min (2,560-point k-mesh for the non-self-consistent bands) and 18 min (8,640-point k-mesh for the non-self-consistent bands) on 4 vCPUs (Intel Xeon).", "Together these used 1.8 vCPU-hours."]}}